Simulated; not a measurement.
{"formula": "Pd2Ag", "space_group": "I4/mmm", "property": "relaxed structure and formation energy", "method": {"name": "r²SCAN", "program": "dft", "known_error": "On alloys and other crystals with few anions or none in our tests, it missed measured formation enthalpies by 0.05 eV per atom and volumes by 1.5% on average. Its competing phases and elements may have used one too. Put on one zero, their energies agreed within 0.13 meV per atom in nine of ten, but about one magnetic run in fifty ended in another state."}, "notes": ["A learned potential took the relaxation's first steps, and DFT finished it. No distortion of lower symmetry was looked for, except any that an order of spins or orbitals brings, so the crystal may be unstable against one.", "The hull is built from a list of measured and predicted phases of these elements, in the same method. Most of those were relaxed by a learned potential and then loosely by DFT, which in a few left the potential's cell as it was.", "In our tests the cohesive energies of 22 transition metals missed by 0.4 eV per atom on average, and a compound carries its elements' errors in proportion.", "The states at the Fermi level are averaged over about 0.1 eV.", "The formation energy is relative to fcc Pd (ferromagnetic in r²SCAN, unlike the real metal; the moments lower it by about 10 meV per atom) and fcc Ag.", "Our list of phases has no other structure of this formula, so none was compared."], "values": {"formation_energy_eV_per_atom": -0.039, "energy_above_hull_meV_per_atom": 12, "cohesive_energy_eV_per_atom": 3.73, "band_gap_eV": 0.0, "states_at_fermi_level_per_eV_per_atom": 0.74, "unenhanced_sommerfeld_coefficient_mJ_per_K2_per_mol_of_atoms": 1.75, "density_g_per_cm3": 11.35, "volume_Å3_per_atom": 15.64, "magnetic_order": "none", "dimensions_of_bonding": 3, "is_polar": false, "nearest_neighbours_Å": {"Ag–Ag": 2.78, "Pd–Pd": 2.78}, "neighbours": {"Pd": "8 Pd at 2.78 Å and 4 Ag at 2.85 Å [cuboctahedron]", "Ag": "4 Ag at 2.78 Å and 8 Pd at 2.85 Å [cuboctahedron]"}, "lowest_mixture_of_other_formulas": [{"formula": "PdAg", "space_group": "R-3m", "share_of_atoms": 0.667, "formation_energy_eV_per_atom": -0.076, "structure_is_from": "the Materials Project"}, {"formula": "Pd", "share_of_atoms": 0.333}], "energy_above_that_mixture_meV_per_atom": 12}, "structure": {"cell": {"a": 2.775, "c": 12.18}, "sites": [["Pd", "4e", 0, 0, 0.3306], ["Ag", "2a", 0, 0, 0]], "relaxed_in": "r²SCAN", "before_relaxation": {"source": "a calculated one from the Alexandria database", "space_group": "I4/mmm", "cell": {"a": 2.814, "c": 12.224}, "sites": [["Pd", "4e", 0, 0, 0.3303], ["Ag", "2a", 0, 0, 0]]}}, "notes_on_the_results": {"notes": ["The relaxed crystal is itself among the listed phases, one from Alexandria.", "No lower state came from starting with parallel or opposed spins. The first, coarse run had moments, which died in the relaxation."]}, "run_times": {"relaxation_and_ground_state": ["The learned potential PET-MAD, first guess at the structure, which DFT may not use (3 atoms): 9 s on 4 vCPUs (AMD EPYC).", "r²SCAN single point, 11 runs: from 4 s (3 atoms, 675 k-points, spin-polarised, light settings) to 16 s (6 atoms, 400 k-points, spin-polarised, light settings) on 4 vCPUs, summing to 98 s.", "r²SCAN relaxation, 2 runs (3 atoms, 800 k-points, spin-polarised, 5 steps): 11 to 18 s each on 4 vCPUs.", "r²SCAN relaxation (3 atoms, 4,608 k-points, 6 steps): 7 s on 16 vCPUs (AMD EPYC).", "r²SCAN single point with band energies (3 atoms, 1,125 k-points, bands at 387 k-points): 8 s on 4 vCPUs (Intel Xeon 6975P-C).", "Together these used 11 vCPU-minutes."]}}